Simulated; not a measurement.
{"formula": "VMnFeCo", "space_group": "F-43m", "property": "Bader charges", "method": {"name": "r²SCAN, with Bader's analysis of the density", "program": "our DFT code", "known_error": "In our tests on over 100 crystals, our DFT code's and VASP's mean charges of an element differed by 0.01 e in the median, and by about 0.3 e at most, in perchlorates, where our DFT code's match a calculation with all the electrons."}, "notes": ["A Bader charge is not an oxidation state: in a salt it's usually smaller, and in an alloy it also counts how the atoms share the space.", "Our own script averages the atoms' charges, and gives any maximum of the density on a bond between two like atoms of a non-metal or metalloid to those atoms.", "Electrons between the atoms, as in an electride, count as an atom's unless the density has a maximum there.", "The remaining notes are on the crystal's structure and ground state.", "r²SCAN puts the magnetic metals Cr, Fe and Co too low in energy beside many of their compounds, so one that has been made can seem unstable, most of all where that element is among its competing phases.", "r²SCAN can give a metal moments that are too large, or that the real one lacks, and can choose the wrong order."], "values": {"mean_charges_e": {"V": 0.75, "Mn": 0.03, "Fe": -0.2, "Co": -0.57}, "mean_basin_volumes_Å3": {"V": 10.7, "Mn": 12.3, "Fe": 12.8, "Co": 13.4}}, "structure": {"cell": {"a": 5.822}, "sites": [["V", "4a", 0, 0, 0], ["Mn", "4c", 0.25, 0.25, 0.25], ["Fe", "4d", 0.75, 0.75, 0.75], ["Co", "4b", 0.5, 0.5, 0.5]], "relaxed_in": "r²SCAN", "starting_structure": "a calculated one from the Alexandria database"}, "ground_state": {"method": "r²SCAN", "program": "our DFT code", "energy_above_hull_meV_per_atom": 19, "magnetic_order": "ferrimagnetic"}, "run_times": {"this_property": ["Our DFT code, r²SCAN single point with Bader charges (4 atoms, 16×16×16 k-mesh, spin-polarised): 88 s on 4 vCPUs (Intel Xeon)."]}}